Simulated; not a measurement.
{"formula": "Sc3PdC4", "space_group": "Immm", "property": "plasma frequency and Fermi velocity", "method": {"name": "r²SCAN", "program": "The DFT code and BoltzTraP2 26.3.1", "known_error": "In our tests on 28 metals, its plasma frequencies missed the measured ones by 13% in the median and were mostly too high, most of all in the magnets Fe and FeSn, at 1.7 and 2.6 times the measured."}, "notes": ["BoltzTraP2 interpolated the bands from 903 irreducible k-points. The sums over the Fermi surface are at 300 K, without spin–orbit coupling. The plasma frequency is Drude's, unscreened. All electrons are taken to have one mean free path λ, which isn't calculated. Correlations that make electrons heavier are left out."], "values": {"plasma_frequency_eV": 2.87, "rms_fermi_velocity_1e5_m_per_s": 3.86, "resistivity_times_mean_free_path_1e-16_ohm_m2": 24.9, "lowest_plasma_frequency_eV": 1.84, "highest_plasma_frequency_eV": 3.43, "resistivity_times_mean_free_path_along_best_axis_1e-16_ohm_m2": 20.2, "resistivity_times_mean_free_path_along_worst_axis_1e-16_ohm_m2": 46.5}, "structure": {"cell": {"a": 3.43, "b": 4.505, "c": 12.177}, "sites": [["Sc", "2a", 0, 0, 0], ["Sc", "4j", 0.5, 0, 0.3107], ["Pd", "2c", 0.5, 0.5, 0], ["C", "8l", 0, 0.3397, 0.3707]], "relaxed_in": "r²SCAN", "starting_structure": "a calculated one from the Alexandria database"}, "ground_state": {"method": "r²SCAN", "program": "dft", "energy_above_hull_meV_per_atom": 75, "magnetic_order": "none"}, "notes_on_the_results": {"notes": ["The plasma frequency is 3.43 eV along a, 3.09 along b and 1.84 along c, with a root mean square of 2.87. On their own k-mesh, these sums have 0.25 states per eV and atom at the Fermi level.", "The resistivity times λ is 20.2 × 10⁻¹⁶ Ω m² along a, 20.2 along b and 46.5 along c, with a harmonic mean of 24.9."]}, "run_times": {"this_property": ["r²SCAN single point with band energies (8 atoms, 480 k-points, bands at 149 k-points): 15 s on 4 vCPUs (AMD EPYC).", "r²SCAN single point with band energies, 4 runs (8 atoms, 480 k-points): from 5 s (bands at 408 k-points) to 17 s (bands at 903 k-points) on 16 vCPUs (AMD EPYC), summing to 36 s.", "BoltzTraP2, band interpolation and Boltzmann transport, 3 runs (8 atoms, 4 bands): from 6 s (149 irreducible k-points) to 8 s (903 irreducible k-points) on 4 vCPUs (AMD EPYC), summing to 20 s.", "Together these used 12 vCPU-minutes."]}}